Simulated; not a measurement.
{"property": "formation energy and charge levels of a defect in a 2D semiconductor or insulator", "host": "monolayer SnS₂ (1T)", "formula": "SnS2", "defect": "Si on a site of Sn beside an adatom of H", "symbol": "Si_Sn–H_ad", "series": ["Atoms on a site of Sn, beside an adatom of H, in monolayer SnS₂, with what is put in changing", "Monolayers with Si on the site of a cation beside H as an adatom, with the host changing"], "method": "Plane-wave PAW DFT in our DFT code, on a free-standing monolayer that repeats only in its plane, with no symmetry and no vibrations. r²SCAN+rVV10 made 104 rough relaxations in a cell of 36 sites at one k-point, from different sites, remade bonds, random moves and net spins, and from the lowest neutral shapes among 120 relaxations in a learned potential. The search had no starts from the learned potential PET-MAD. In 3,051 other cases its starts gave a neutral form over 0.1 eV (4% of a typical gap) below the other first starts' in 1.0%, and such a form of another defect in 2.4%. That test covered only neutral states. r²SCAN+rVV10 relaxed the lowest few at each charge in the main cell of 108 sites at Γ, and HSE06, which has no dispersion here, relaxed the lowest few of those, and each charge's shape at the next. r²SCAN+rVV10 also tried HSE06's lowest. rev-vdW-DF2 relaxed only r²SCAN+rVV10's lowest, or failing that HSE06's. Each of these three functionals has its own lattice, which is held. Forces were brought under 0.025 eV/Å. The charges from −2 to +2 were tried. The screened hybrid is a single point on HSE06's structure. It is r²SCAN with a share of exact exchange that follows the sheet's calculated screening, from 13% at short range to 100% at long range. Spin–orbit coupling is only in the values that name it, which are single points with any moment along the normal. Each listed charge's lowest state in the main cell was tested by our DFT code's search for lower electronic states. A charged cell is corrected to a lone defect by our own form of the dielectric-slab correction (after Komsa and others, Phys. Rev. X 4, 031044), with r²SCAN+rVV10's static polarisabilities and the far atoms' potentials.", "lab_check_and_known_error": "This kind missed its lab check for levels, sites and ionisation energies, and passed it for the type of doping. The levels were measured by tunnelling in Mo and W dichalcogenides on substrates, while these sheets are free, and are themselves uncertain by 0.1 to 0.35 eV. With spin–orbit shifts added, HSE06's one-electron levels missed 21 measured depths by 0.30 eV on average (14% of the gap, against a mark of 10%), mostly by being shallower, and ordered 87% of clearly different pairs rightly. Its charge transition levels missed 12 by 0.29 eV (15%), the screened hybrid's by 0.27 (14%), and both ordered only 55% rightly. HSE06 had the measured type of doping in 24 of 26 cases, and the site, shape or spin in 10 of 14, some of them measured on thicker crystals, and two hosts' ionisation energies missed by 3% on average. Before doubtful measurements were set aside those were 25 of 29, 10 of 15 and, for three hosts, 6%. No formation energy was checked against a measurement. In r²SCAN+rVV10, and mostly in Mo and W dichalcogenides, a cell about twice as large moved formation energies and levels by 0.02 eV on average (under 1% of the mean energy or gap), though a shallow carrier's can move by 0.2. In that functional VASP repeated 49 formation energies to 0.02 eV on average (0.7% of their mean size), and 99 levels to under 0.01 eV (0.3% of the gap). In 59 cases from across this kind, a search with three times the starts found an HSE06 state that was over 0.1 eV lower (4% of a typical gap) at 10 of 195 charges, by up to 0.85 eV, though at none in a Mo or W dichalcogenide.", "definitions": "A defect counts as named while its guests stay near their sites and no other atom leaves its own by most of a bond. Other defects of the same atoms, such as swaps, weren't searched in full. Charge transition levels are thermodynamic, between the lowest shapes and spins found at each charge, and include the weakly screened energy of charging a sheet in vacuum. Of the band gaps, only the screened hybrid's and G₀W₀'s have that energy too, so a level just beyond another method's edge (a negative depth) can be inside a free sheet's gap. The screened hybrid's depths can be a few tenths of an eV too large, as its gap is mostly wider than G₀W₀'s and lacks spin–orbit coupling. A substrate or a dielectric would narrow the gap, and make donors and acceptors shallower. A carrier spreads over the cell if its mean weight on the outer half of the atoms is over 60% of that on all. A charge that is only such a carrier isn't counted, and a method that doesn't hold a charge has no value for its levels. A defect that is positive at mid-gap acts as a donor, and one that is negative as an acceptor, while a neutral one may still be a deep trap. There two charges are given where a level lies within 0.1 eV, and a neutral defect's spread carrier counts as given up. The screening length is 2π times the in-plane polarisability. One-electron levels are Kohn–Sham eigenvalues above that method's valence band, aligned by the far atoms with no charge correction. They're among the ten bands on either side of the last filled one, less those that spread over the cell. Without spin or spin–orbit coupling each holds two electrons. HSE06's solid reservoirs have r²SCAN+rVV10's cells, which are scaled to its own minimum unless they hold layers, chains or molecules. In a limit that is rich in one of the host's elements, the monolayer sets the other's, and no further compound is considered. A method in which the monolayer is unstable against its elements has no such limits. Heights count from the bent sheet, and nearest atoms are in Å from the defect's middle, with z along the normal. Moments are Hirshfeld's. A small v is a vacancy.", "notes": ["Si_Sn–H_ad(+2) is counted, in r²SCAN+rVV10 and the runs that start from it, with another shape. There: One Si lies 0.72 Å along the normal and 0.43 Å sideways from a site of Sn, with 4 S at 2.15 (×3) and 2.17 Å. From it, that site's other neighbours are 2 S at 3.53 and 3.55 Å. One H lies 1.09 Å beyond the sheet's outer plane of atoms, leaning from its nearest atom, with 1 S at 1.35 Å. The sheet bends by 0.3 Å across the cell. The Si and the H are 4.85 Å apart.", "Si_Sn–H_ad(-1) is counted, in r²SCAN+rVV10 and the runs that start from it, with another shape. There: One Si lies 0.11 Å sideways from a site of Sn, with 6 S at 2.28, 2.31, 2.35 (×2), 2.38 and 2.44 Å. One H lies 0.74 Å beyond the sheet's outer plane of atoms, leaning from its nearest atom, with 1 S at 1.37 Å. Around a taken site of Sn, S–S has closed from 3.66 to 3.21 Å. The Si and the H are 2.88 Å apart.", "At the charge -2, r²SCAN+rVV10 didn't hold a further electron at the defect.", "In the screened hybrid the charge +2 isn't listed as stable, since it's the lowest only at Fermi levels where the perfect sheet itself traps carriers, or within 0.05 eV of those."], "host_values": {"lattice_constants_Å": {"HSE06": [3.66], "r²SCAN+rVV10": [3.655], "rev-vdW-DF2": [3.683]}, "bonds_in_HSE06_Å": {"Sn–S": [2.56]}, "band_gap_eV": {"HSE06": 2.52, "screened hybrid": 3.58, "r²SCAN+rVV10": 1.95, "rev-vdW-DF2": 1.48, "r²SCAN+rVV10 with spin–orbit coupling": 1.96, "G₀W₀ from r²SCAN, on HSE06's structure": 3.38}, "valence_band_from_the_vacuum_eV": {"HSE06": -7.44, "screened hybrid": -8.03, "r²SCAN+rVV10": -7.11, "rev-vdW-DF2": -6.95, "r²SCAN+rVV10 with spin–orbit coupling": -7.11}, "static_screening_length_in_r²SCAN+rVV10_Å": 46.2, "carriers_trapped_by_the_perfect_sheet": {"about": "In the same cells and methods, the sheet with no defect was searched for a pair of holes or of electrons that traps itself, from joined atoms and broken bonds, and in HSE06 for a single carrier, from a few distortions. A positive depth means that they are lower trapped than in the band, and a negative one that the state is metastable. No barrier to trapping was calculated, and none of this was checked against a measurement.", "states": [{"carriers": "two holes", "structure_in_HSE06": "Of the host's atoms, these have drawn together: S–S from 3.66 to 2.11 Å. Of the host's atoms, these have drawn apart: S–Sn from 2.56 to 3.73 Å and S–Sn from 2.56 to 3.74 Å. The sheet bends by 0.2 Å across the cell.", "transition": "(+2/0)", "above_the_valence_band_eV": {"HSE06": 0.08, "screened hybrid": 0.51, "r²SCAN+rVV10": -0.37}}]}, "formation_energy_eV_per_formula_unit": {"HSE06": -1.36, "r²SCAN+rVV10": -1.38, "rev-vdW-DF2": -1.11}}, "formation_energy_when_neutral_eV": {"caution": "Some of these results are doubtful; see the notes after them.", "from diamond-structure Si, H₂ gas and α-Sn": {"HSE06": 0.61, "r²SCAN+rVV10": 0.61, "rev-vdW-DF2": 0.23}, "on the two limits": "They are lower bounds, since a guest's own compounds with the host's elements may form first, which can raise them by several eV.", "Sn-rich, with Si from diamond-structure Si and H from H₂ gas": {"HSE06": 0.61, "r²SCAN+rVV10": 0.61, "rev-vdW-DF2": 0.23}, "S-rich, with Si from diamond-structure Si and H from H₂ gas": {"HSE06": -0.75, "r²SCAN+rVV10": -0.77, "rev-vdW-DF2": -0.88}, "notes_on_the_results": {"caution": ["A carrier spreads over the cell, so this value depends on the cell's size. In r²SCAN+rVV10 it moves by +0.18 eV from Γ to the zone's boundary."]}}, "energy_to_part_it_into_its_two_neutral_defects_eV": {"HSE06": 0.24, "r²SCAN+rVV10": 0.32, "rev-vdW-DF2": 0.31}, "charge_with_the_Fermi_level_at_mid_gap": {"HSE06": "+1", "screened hybrid": "+1", "r²SCAN+rVV10": "+1", "rev-vdW-DF2": "+1"}, "charges_stable_within_the_gap": {"HSE06": [1, 0], "screened hybrid": [1, 0, -1]}, "charge_transition_levels": [{"transition": "(+2/+1)", "from_the_vacuum_eV": {"HSE06": -7.85, "screened hybrid": -7.92, "r²SCAN+rVV10": -7.88, "rev-vdW-DF2": -7.78, "r²SCAN+rVV10 with spin–orbit coupling": -7.88}, "above_the_valence_band_eV": {"HSE06": -0.41, "screened hybrid": 0.1, "r²SCAN+rVV10": -0.77, "rev-vdW-DF2": -0.84, "r²SCAN+rVV10 with spin–orbit coupling": -0.76}, "below_the_conduction_band_eV": {"HSE06": 2.93, "screened hybrid": 3.48, "r²SCAN+rVV10": 2.72, "rev-vdW-DF2": 2.32, "r²SCAN+rVV10 with spin–orbit coupling": 2.72}, "notes_on_the_results": {"caution": ["In HSE06 and the screened hybrid the perfect sheet's own level for trapped holes is deeper than this one or within 0.2 eV of it, so in this step the defect holds them little better, if at all. At the charge +2, r²SCAN+rVV10 has another shape or spin than HSE06, and rev-vdW-DF2 starts from that."]}}, {"transition": "(+1/0)", "caution": "Some of these results are doubtful; see the notes after them.", "from_the_vacuum_eV": {"HSE06": -5.4, "screened hybrid": -5.4, "r²SCAN+rVV10": -5.59, "rev-vdW-DF2": -5.88, "r²SCAN+rVV10 with spin–orbit coupling": -5.59}, "above_the_valence_band_eV": {"HSE06": 2.04, "screened hybrid": 2.63, "r²SCAN+rVV10": 1.52, "rev-vdW-DF2": 1.07, "r²SCAN+rVV10 with spin–orbit coupling": 1.53}, "below_the_conduction_band_eV": {"HSE06": 0.49, "screened hybrid": 0.95, "r²SCAN+rVV10": 0.43, "rev-vdW-DF2": 0.42, "r²SCAN+rVV10 with spin–orbit coupling": 0.43}, "notes_on_the_results": {"caution": ["A carrier spreads over the cell, so this is a shallow, band-like level whose depth is mostly set by the cell's size, above all in the screened hybrid. In r²SCAN+rVV10 it moves by +0.17 eV from Γ to the zone's boundary."]}}, {"transition": "(0/-1)", "caution": "Some of these results are doubtful; see the notes after them.", "from_the_vacuum_eV": {"HSE06": -4.89, "screened hybrid": -4.94, "r²SCAN+rVV10": -4.87, "rev-vdW-DF2": -5.17, "r²SCAN+rVV10 with spin–orbit coupling": -4.87}, "above_the_valence_band_eV": {"HSE06": 2.55, "screened hybrid": 3.09, "r²SCAN+rVV10": 2.24, "rev-vdW-DF2": 1.78, "r²SCAN+rVV10 with spin–orbit coupling": 2.24}, "below_the_conduction_band_eV": {"HSE06": -0.03, "screened hybrid": 0.5, "r²SCAN+rVV10": -0.29, "rev-vdW-DF2": -0.3, "r²SCAN+rVV10 with spin–orbit coupling": -0.28}, "notes_on_the_results": {"caution": ["A carrier spreads over the cell at one of the two charges, so this value depends on the cell's size. In r²SCAN+rVV10 it moves by -0.00 eV from Γ to the zone's boundary. At the charge -1, r²SCAN+rVV10 has another shape or spin than HSE06, and rev-vdW-DF2 starts from that. At the charge -1 the carrier is lower when spread over the cell in r²SCAN+rVV10, where a higher state that holds it is counted. At the charge -1 the same atoms were 0.3 eV lower as another defect, in r²SCAN+rVV10's rough search, which isn't counted."]}}], "agreement_of_the_methods": "HSE06, r²SCAN+rVV10 and rev-vdW-DF2 agree on the sign of the formation energy from the elements, and span 0.38 eV, or 62% of the largest. HSE06, screened hybrid, r²SCAN+rVV10 and rev-vdW-DF2 agree on its charge at mid-gap. From the vacuum, the 4 functionals' (+2/+1) levels span 0.14 eV, or 6% of HSE06's gap. From the vacuum, the 4 functionals' (+1/0) levels span 0.48 eV, or 19% of HSE06's gap. From the vacuum, the 4 functionals' (0/-1) levels span 0.30 eV, or 12% of HSE06's gap.", "states": [{"charge": 2, "method": "HSE06", "net_spin_μB": 1, "structure": "One Si lies 0.71 Å along the normal and 0.54 Å sideways from a site of Sn, with 4 S at 2.14 (×3) and 2.16 Å. From it, that site's other neighbours are 2 S at 3.24 and 3.62 Å. One H lies 1.12 Å beyond the sheet's outer plane of atoms, leaning from its nearest atom, with 1 S at 1.35 Å. Around a taken site of Sn, S–S has closed from 3.59 to 2.90 Å. The sheet bends by 0.3 Å across the cell. The Si and the H are 4.93 Å apart.", "largest_moments_μB": ["S 0.58", "S 0.34"], "Bader_charges_e": ["Si +2.66", "H +0.05"], "one_electron_levels_in_the_gap_eV": {"HSE06": ["2.34: up, empty, 64% on S, 34% on Sn", "1.65: down, empty, 93% on S, 5% on Sn", "2.35: down, empty, 64% on S, 34% on Sn"], "r²SCAN+rVV10 with spin–orbit coupling": ["0.48: empty", "1.79 (×2): empty"]}, "charge_correction_eV": 2.44, "nearest_atoms": ["Si 1.58 0.82 -0.68", "H -1.58 -0.82 2.73", "S -0.80 -0.12 1.89", "S -0.27 1.91 -0.72", "S 2.67 0.19 1.07", "S 2.94 2.10 -1.71", "S 1.09 -1.04 -1.61", "S 1.12 3.21 1.47", "S -2.56 -3.21 1.55", "Sn -0.77 -2.15 0.13", "Sn -2.61 1.03 0.47", "S -4.48 -0.03 1.72", "Sn 4.84 1.10 -0.21", "Sn 2.97 -2.13 -0.16", "Sn 2.91 4.31 -0.04", "S 4.78 -1.04 -1.58", "S 1.17 -3.10 1.38", "Sn -0.70 4.48 0.35"]}, {"charge": 1, "method": "HSE06", "net_spin_μB": 0, "structure": "One Si lies 0.25 Å along the normal and 0.34 Å sideways from a site of Sn, with 5 S at 2.17 and 2.30 (×4) Å. From it, that site's other neighbours are 1 S at 3.31 Å. One H lies 1.10 Å beyond the sheet's outer plane of atoms, leaning from its nearest atom, with 1 S at 1.35 Å. Around a taken site of Sn, S–S has closed from 3.66 to 3.14 Å and S–S has closed from 3.66 to 3.17 Å. The sheet bends by 0.2 Å across the cell. The Si and the H are 4.65 Å apart.", "Bader_charges_e": ["Si +2.50", "H +0.06"], "one_electron_levels_in_the_gap_eV": {"HSE06": [], "r²SCAN+rVV10 with spin–orbit coupling": []}, "charge_correction_eV": 0.62, "nearest_atoms": ["Si 1.59 0.90 -0.20", "H -1.59 -0.90 2.68", "S -0.68 -0.41 1.81", "S 3.07 1.76 -1.54", "S 1.20 -1.13 -1.20", "S -0.37 1.59 -1.20", "S 1.39 2.62 1.33", "S 2.97 -0.13 1.33", "S -4.27 -0.34 1.57", "S -2.42 -3.55 1.57", "Sn -2.41 0.71 0.18", "Sn -0.58 -2.46 0.19", "Sn 3.15 3.93 -0.05", "Sn 4.99 0.75 -0.05", "Sn -0.50 3.85 0.05", "Sn 3.09 -2.37 0.05"], "next_states_found": [{"higher_by_eV": {"HSE06": 0.09}, "net_spin_μB": 0, "structure": "One Si lies 0.30 Å along the normal and 0.33 Å sideways from a site of Sn, with 5 S at 2.17, 2.29 (×2) and 2.31 (×2) Å. From it, that site's other neighbours are 1 S at 3.65 Å. One H lies 1.85 Å along the normal and 1.20 Å sideways from a site of Sn, with 1 S at 1.35 Å. Around a taken site of Sn, S–S has closed from 3.66 to 3.15 Å (×2). The sheet bends by 0.2 Å across the cell. The Si and the H are 2.69 Å apart."}, {"higher_by_eV": {"HSE06": 0.12}, "net_spin_μB": 0, "structure": "One Si lies 0.70 Å along the normal and 0.39 Å sideways from a site of Sn, with 4 S at 2.13, 2.17 (×2) and 2.19 Å. From it, that site's other neighbours are 2 S at 3.42 and 3.49 Å. One H lies 1.04 Å beyond the sheet's outer plane of atoms, leaning from its nearest atom, with 1 S at 1.35 Å. The sheet bends by 0.2 Å across the cell. The Si and the H are 4.81 Å apart."}]}, {"charge": 0, "method": "HSE06", "net_spin_μB": 1, "structure": "One Si lies 0.24 Å along the normal and 0.35 Å sideways from a site of Sn, with 5 S at 2.18 and 2.29 (×4) Å. From it, that site's other neighbours are 1 S at 3.32 Å. One H lies 1.08 Å beyond the sheet's outer plane of atoms, leaning from its nearest atom, with 1 S at 1.35 Å. Around a taken site of Sn, S–S has closed from 3.66 to 3.10 Å and S–S has closed from 3.66 to 3.13 Å. The sheet bends by 0.2 Å across the cell. The Si and the H are 4.67 Å apart.", "largest_moments_μB": ["Sn 0.06", "Sn 0.06"], "Bader_charges_e": ["Si +2.52", "H +0.05"], "electrons_spread_over_the_cell": 1, "one_electron_levels_in_the_gap_eV": {"HSE06": ["0.03: up, filled, 92% on S, 7% on Sn", "0.04: down, filled, 92% on S, 7% on Sn"], "r²SCAN+rVV10 with spin–orbit coupling": ["0.02: filled"]}, "nearest_atoms": ["Si 1.60 0.92 -0.19", "H -1.60 -0.92 2.67", "S -0.68 -0.39 1.84", "S 3.07 1.78 -1.54", "S -0.36 1.58 -1.18", "S 1.19 -1.10 -1.19", "S 1.42 2.62 1.33", "S 2.98 -0.08 1.33", "S -2.40 -3.53 1.58", "S -4.27 -0.31 1.58", "Sn -0.56 -2.44 0.20", "Sn -2.40 0.74 0.20", "Sn 4.99 0.76 -0.06", "Sn 3.15 3.95 -0.06", "Sn -0.50 3.87 0.06", "Sn 3.10 -2.35 0.06", "Sn -4.22 -2.43 0.12"], "next_states_found": [{"higher_by_eV": {"HSE06": 0.12}, "net_spin_μB": 1, "structure": "One Si lies 0.78 Å along the normal and 0.42 Å sideways from a site of Sn, with 4 S at 2.13 (×2), 2.17 and 2.19 Å. From it, that site's other neighbours are 2 S at 3.51 and 3.89 Å. One H lies 1.73 Å along the normal and 1.17 Å sideways from a site of Sn, with 1 S at 1.35 Å. The sheet bends by 0.3 Å across the cell. The Si and the H are 2.98 Å apart."}, {"higher_by_eV": {"HSE06": 0.13}, "net_spin_μB": 1, "structure": "One Si lies 0.13 Å sideways from a site of Sn, with 6 S at 2.30 (×2), 2.32, 2.34, 2.37 and 2.41 Å. One H lies 0.93 Å beyond the sheet's outer plane of atoms, leaning from its nearest atom, with 1 S at 1.35 Å. Around a taken site of Sn, S–S has closed from 3.66 to 3.22 Å. The Si and the H are 2.98 Å apart."}]}, {"charge": -1, "method": "HSE06", "net_spin_μB": 0, "structure": "One Si lies 0.84 Å along the normal and 0.45 Å sideways from a site of Sn, with 4 S at 2.11, 2.16 (×2) and 2.19 Å. From it, that site's other neighbours are 2 S at 3.61 and 4.18 Å. One H lies 1.86 Å along the normal and 1.24 Å sideways from a site of Sn, with 1 S at 1.35 Å. Of the host's atoms, these have drawn apart: S–Sn from 2.56 to 3.16 Å. The sheet bends by 0.3 Å across the cell. The Si and the H are 3.24 Å apart.", "Bader_charges_e": ["Si +2.63", "H +0.02"], "one_electron_levels_in_the_gap_eV": {"HSE06": ["0.16: filled, 92% on S, 7% on Sn", "0.28: filled, 93% on S, 5% on Sn", "1.60: filled, 66% on S, 32% on Sn"], "r²SCAN+rVV10 with spin–orbit coupling": ["0.08 (×2): filled", "1.59 (×2): filled"]}, "charge_correction_eV": 0.58, "nearest_atoms": ["Si -0.38 -0.71 -0.80", "H 0.38 0.71 2.01", "S 0.27 2.02 2.31", "S 1.42 0.47 -0.98", "S -1.48 -1.28 1.01", "S -1.87 0.28 -1.93", "S 0.10 -2.65 -1.60", "S 1.96 -1.71 1.76", "Sn 1.77 2.79 0.46", "Sn -1.81 -3.65 -0.15", "Sn -3.68 -0.43 -0.26", "Sn -1.76 2.63 0.17", "S 3.69 1.62 1.66", "Sn 3.57 -0.56 0.33", "Sn 1.89 -3.61 0.21", "S -3.66 -2.64 -1.57"], "next_states_found": [{"higher_by_eV": {"HSE06": 0.04}, "net_spin_μB": 0, "structure": "One Si lies 0.12 Å sideways from a site of Sn, with 6 S at 2.25, 2.32, 2.35 (×2), 2.38 and 2.43 Å. One H lies 0.70 Å beyond the sheet's outer plane of atoms, leaning from its nearest atom, with 1 S at 1.36 Å. Around a taken site of Sn, S–S has closed from 3.66 to 3.19 Å and S–S has closed from 3.66 to 3.21 Å. The Si and the H are 2.85 Å apart."}, {"higher_by_eV": {"HSE06": 0.05}, "net_spin_μB": 0, "structure": "One Si lies 0.24 Å along the normal and 0.35 Å sideways from a site of Sn, with 5 S at 2.18, 2.27 (×2) and 2.29 (×2) Å. From it, that site's other neighbours are 1 S at 3.33 Å. One H lies 1.06 Å beyond the sheet's outer plane of atoms, leaning from its nearest atom, with 1 S at 1.34 Å. Around a taken site of Sn, S–S has closed from 3.66 to 3.05 Å and S–S has closed from 3.66 to 3.08 Å. The sheet bends by 0.2 Å across the cell. The Si and the H are 4.67 Å apart."}]}], "lowest_neutral_shapes_of_the_search": [{"method": "r²SCAN+rVV10, roughly, in the small cell", "above_the_lowest_eV": 0.0, "net_spin_μB": 1, "structure": "One Si lies 0.12 Å sideways from a site of Sn, with 6 S at 2.31 (×2), 2.34, 2.36, 2.38 and 2.42 Å. One H lies 0.88 Å beyond the sheet's outer plane of atoms, leaning from its nearest atom, with 1 S at 1.36 Å. The Si and the H are 2.93 Å apart."}, {"method": "r²SCAN+rVV10, roughly, in the small cell", "above_the_lowest_eV": 0.0, "net_spin_μB": 1, "structure": "One Si lies 0.30 Å along the normal and 0.34 Å sideways from a site of Sn, with 5 S at 2.17, 2.25, 2.33 (×2) and 2.35 Å. From it, that site's other neighbours are 1 S at 3.32 Å. One H lies 1.05 Å beyond the sheet's outer plane of atoms, leaning from its nearest atom, with 1 S at 1.35 Å. Around a taken site of Sn, S–S has closed from 3.66 to 3.17 Å (×2). The Si and the H are 4.66 Å apart."}, {"method": "r²SCAN+rVV10, roughly, in the small cell", "above_the_lowest_eV": 0.07, "net_spin_μB": 1, "structure": "One Si lies 0.82 Å along the normal and 0.42 Å sideways from a site of Sn, with 4 S at 2.13, 2.15, 2.17 and 2.21 Å. From it, that site's other neighbours are 2 S at 3.52 and 3.92 Å. One H lies 1.70 Å along the normal and 1.14 Å sideways from a site of Sn, with 1 S at 1.35 Å. The sheet bends by 0.2 Å across the cell. The Si and the H are 2.99 Å apart."}, {"method": "r²SCAN+rVV10, roughly, in the small cell", "above_the_lowest_eV": 0.08, "net_spin_μB": 1, "structure": "One Si lies 0.33 Å along the normal and 0.35 Å sideways from a site of Sn, with 5 S at 2.17, 2.25, 2.30, 2.32 and 2.37 Å. From it, that site's other neighbours are 1 S at 3.64 Å. One H lies 1.84 Å along the normal and 1.18 Å sideways from a site of Sn, with 1 S at 1.35 Å. Around a taken site of Sn, S–S has closed from 3.66 to 3.17 Å and S–S has closed from 3.66 to 3.18 Å. The Si and the H are 2.68 Å apart."}], "run_times": ["r²SCAN+rVV10 single point in our DFT code (36 atoms): 12 s on 4 vCPUs (AMD EPYC).", "r²SCAN+rVV10 rough relaxations of the search, up to eight in turn, in our DFT code, 18 runs (37 atoms): 44 to 1,428 s each on 4 vCPUs (AMD EPYC 9755).", "relaxations with a learned potential, and not DFT (37 atoms): 4 s on one shared H100.", "r²SCAN+rVV10 single point in our DFT code, 6 runs (108 to 109 atoms): 35 to 215 s each on 16 vCPUs (AMD EPYC, AMD EPYC 9755).", "r²SCAN+rVV10 relaxation in our DFT code, 19 runs (109 atoms): 169 to 652 s each on 16 vCPUs (AMD EPYC 9755, Intel Xeon 6975P-C).", "HSE06 single point in our DFT code (108 atoms): 15 s on one H200.", "HSE06 relaxation in our DFT code, 13 runs (109 atoms): 15 to 47 s each on one H100.", "HSE06 search for a lower electronic state in our DFT code, 6 runs (109 atoms): 36 to 50 s each on one H100.", "r²SCAN+rVV10 search for a lower electronic state in our DFT code, 6 runs (109 atoms): 255 to 417 s each on 16 vCPUs (AMD EPYC 9755, Intel Xeon Platinum 8488C).", "screened hybrid single point in our DFT code (108 atoms): 28 s on one H200.", "screened hybrid single point with a search for a lower electronic state in our DFT code, 4 runs (109 atoms): 47 to 112 s each on one H100.", "rev-vdW-DF2 single point in our DFT code (108 atoms): 37 s on 16 vCPUs (AMD EPYC).", "rev-vdW-DF2 relaxation with a search for a lower electronic state in our DFT code, 4 runs (109 atoms): 167 to 374 s each on 16 vCPUs (AMD EPYC 9755).", "r²SCAN+rVV10 spin–orbit single point in our DFT code (108 atoms): 14 s on one H200.", "r²SCAN+rVV10 spin–orbit single point with a search for a lower electronic state in our DFT code, 4 runs (109 atoms): 12 to 35 s each on one H100."]}